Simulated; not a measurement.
{"formula": "InGa3P4", "space_group": "P-43m", "property": "point defect", "of": {"defect": "Ni on Ga's site"}, "method": {"name": "HSE06 supercell at one k-point, with the atoms held where r²SCAN left them after a search in PBEsol, and corrected for its size", "program": "VASP 6.6.1, with our DFT code for the band gap and the permittivities, and pydefect 0.10.1 for the correction", "known_error": "Twelve levels of V to Ni in five semiconductors, none an oxide or halide, lay 0.2 eV too near the valence band on average and up to 0.75."}, "notes": ["VASP then ran HSE06 on six of the defect's structures and on the perfect cell, with the atoms held. Those are the states that were stable in r²SCAN or might become so, and the hybrid hasn't tested any other charge. The valence-band top is the perfect cell's highest level, moved by r²SCAN's step from its k-point to the true top, and the gap of 2.0 eV is HSE06's by our DFT code.", "Where Ni has a partly filled d or f shell, its levels are less sure, since its structures and spins are r²SCAN's, and a hybrid too can misplace such a shell.", "Only the nearest neighbours are listed, so longer bonds may be left out.", "The remaining notes are on the crystal's structure and ground state.", "The gap in r²SCAN is typically 20 to 30% too narrow, by our tests."], "structure": {"cell": {"a": 5.566}, "sites": [["In", "1a", 0, 0, 0], ["Ga", "3c", 0, 0.5, 0.5], ["P", "4e", 0.2602, 0.2602, 0.2602]], "relaxed_in": "r²SCAN", "starting_structure": "an ordered model of a disordered alloy, made by putting other elements into a structure from the Materials Project or the Crystallography Open Database and relaxing it with the learned potential PET-OMat"}, "values": {"host_band_gap_eV": 2.04, "stable_charges": [0, -1, -2], "transition_levels": [{"charges": "0/-1", "above_valence_band_eV": 0.19, "below_conduction_band_eV": 1.85}, {"charges": "-1/-2", "above_valence_band_eV": 1.66, "below_conduction_band_eV": 0.39}]}, "ground_state": {"method": "r²SCAN", "program": "our DFT code", "energy_above_hull_meV_per_atom": 25, "magnetic_order": "none"}, "repeats": [{"of": "the study of a defect in HSE06", "report": ["Our DFT code repeated one HSE06 run for each charge that counts, on the structure that was picked from VASP's runs, with its own PAW files. Counting from the valence-band top, it has (0/−1) at 0.20 eV (0.19 eV); (−1/−2) at 1.69 eV (1.66 eV). VASP's values are in brackets. The gap, the step from the supercell's k-point to the true valence-band top and the permittivity weren't repeated. Our DFT code's orbitals weren't examined, so VASP's runs decide which states count.", "VASP finds no donor level, and the states that our DFT code repeated give none."], "run_times": {"this_calculation": ["Our DFT code, HSE06 single point, 7 runs (48 atoms, 1 k-point): from 31 s (charged cell) to 1.9 min (spin-polarised, charged cell) on 16 vCPUs (AMD EPYC), summing to 8.3 min.", "pydefect, finite-size charge corrections, 5 runs: 2 s each on 4 vCPUs (Intel Xeon), summing to 10 s.", "Our DFT code, r²SCAN single point with band energies (8 atoms, 108 k-points, bands at 26 k-points): 8 s on 4 vCPUs (AMD EPYC).", "Together these used 2.2 vCPU-hours."]}}], "notes_on_the_results": {"notes": ["Charges from +3 to −3 were calculated, in a supercell of 48 atoms whose images lie 9.6 Å apart. There, at one mean-value k-point, away from Γ, VASP relaxed 28 defect structures with PBEsol, and then, with r²SCAN, the best at each charge that the defect held. A relaxation stops, often at its first step in the second functional, once it is predicted to gain under 4 meV more in the first or 8 meV in the second, and that gain is counted. One that runs out of steps may have up to 50 meV left. The size correction (after Kumagai and Oba) uses a static permittivity of 11.9.", "As the Fermi level rises through the gap, the defect's charge goes from 0 to −1, then −2. (0/−1) lies 0.19 eV above the valence-band top and 1.85 eV below the conduction-band bottom. (−1/−2) lies 1.66 eV above the valence-band top and 0.39 eV below the conduction-band bottom. No positive state was found to be stable in the gap (though the crossing (+1/0) lies only 0.33 eV inside the valence band).", "Counting from the valence-band top, the study from r²SCAN's energies, in the same gap, has (0/−1) at 0.49 eV; (−1/−2) at 1.51 eV.", "At a charge of −1, with two unpaired electrons and 82% of the atoms' spin on one Ni, it has 4 P at 2.27 to 2.31 Å, where Ga had 4 P at 2.38 Å. At a charge of −2, with one unpaired electron and 89% of the atoms' spin on one Ni, it has 4 P at 2.23 Å, where Ga had 4 P at 2.38 Å. At a charge of 0, with three unpaired electrons and 64% of the atoms' spin on one Ni, it has 4 P at 2.26 Å, where Ga had 4 P at 2.38 Å."]}, "run_times": {"this_property": ["Our DFT code, r²SCAN single point (8 atoms, 54 k-points): 6 s on 4 vCPUs (AMD EPYC).", "Our DFT code, HSE06 single point with band energies (8 atoms, 54 k-points, bands at 1 k-point): 13 s on 16 vCPUs (AMD EPYC).", "Our DFT code, r²SCAN single point with band energies (8 atoms, 108 k-points, bands at 4 k-points): 6 s on 4 vCPUs (AMD EPYC).", "Our DFT code, r²SCAN DFPT Γ-point phonons, permittivity and Born charges with their ground state (8 atoms, 5×5×5 k-mesh, 7×7×7 k-mesh for the density and further k-points of its own for the field's response): 20 s on 16 vCPUs (AMD EPYC).", "pydefect, finite-size charge corrections, 36 runs: 2 s each on 4 vCPUs, summing to 72 s.", "Its runs, timed or not, include those on the perfect crystal, and the semilocal search for the defect's structures."]}}